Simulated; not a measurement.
{"formula": "TlCaLaCl6", "space_group": "P-31c", "property": "Bader charges", "method": {"name": "r²SCAN+rVV10, with Bader's analysis of the density", "program": "our DFT code", "known_error": "In our tests on over 100 crystals, our DFT code's and VASP's mean charges of an element differed by 0.01 e in the median, and by about 0.3 e at most, in perchlorates, where our DFT code's match a calculation with all the electrons."}, "notes": ["A Bader charge is not an oxidation state: in a salt it's usually smaller, and in an alloy it also counts how the atoms share the space.", "Our own script averages the atoms' charges, and gives any maximum of the density on a bond between two like atoms of a non-metal or metalloid to those atoms.", "The values leave out spin–orbit coupling.", "The remaining notes are on the crystal's structure and ground state.", "Without spin–orbit coupling, the gap in r²SCAN+rVV10 of a halide of Tl or Pb is typically about 10% too narrow.", "With spin–orbit coupling a gap in r²SCAN+rVV10 is usually too narrow, so it needn't be nearer the real one than the gap without."], "structure": {"cell": {"a": 7.274, "c": 12.802}, "sites": [["Tl", "2b", 0, 0, 0], ["Ca", "2c", "1/3", "2/3", 0.25], ["La", "2d", "2/3", "1/3", 0.25], ["Cl", "12i", 0.0069, 0.3742, 0.1307]], "relaxed_in": "r²SCAN+rVV10", "starting_structure": "a calculated one from the Alexandria database"}, "values": {"mean_charges_e": {"Tl": 0.79, "Ca": 1.6, "La": 2.12, "Cl": -0.75}, "mean_basin_volumes_Å3": {"Tl": 33.1, "Ca": 13.1, "La": 21.0, "Cl": 36.3}}, "ground_state": {"method": "r²SCAN+rVV10", "program": "our DFT code", "energy_above_hull_meV_per_atom": 84, "magnetic_order": "none"}, "notes_on_the_results": {"notes": ["The basins leave out 3% of the cell, where the density is under 0.001 electrons per bohr³."]}, "run_times": {"this_property": ["Our DFT code, r²SCAN+rVV10 single point with Bader charges (18 atoms, 75 k-points): 19 s on 16 vCPUs (Intel Xeon)."]}}